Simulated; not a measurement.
{"formula": "YPt2B", "space_group": "P6_222", "property": "relaxed structure and formation energy", "method": {"name": "r²SCAN", "program": "our DFT code", "known_error": "On alloys and other crystals with few anions or none in our tests, it missed measured formation enthalpies by 0.05 eV per atom and volumes by 1.5% on average. Its competing phases and elements may have used one too. Put on one zero, their energies agreed within 0.13 meV per atom in nine of ten, but about one magnetic run in fifty ended in another state."}, "notes": ["A learned potential took the relaxation's first steps, and DFT finished it. No distortion of lower symmetry was looked for, except any that an order of spins or orbitals brings, so the crystal may be unstable against one.", "The values with spin–orbit coupling rest on a further run, with no atom moved. All the others leave it out. In our tests on six compounds, our DFT code and VASP differed by 0.01 eV per atom on average in the coupling's effect on the formation energy.", "The hull is built from a list of measured and predicted phases of these elements, in the same method. Most of those were relaxed by a learned potential and then loosely by DFT, which in a few left the potential's cell as it was.", "In our tests the cohesive energies of 22 transition metals missed by 0.4 eV per atom on average, and a compound carries its elements' errors in proportion.", "The states at the Fermi level are averaged over about 0.1 eV.", "The formation energy is relative to hcp Y (ferromagnetic in r²SCAN, unlike the real metal; the moments lower it by about 40 meV per atom), fcc Pt and α-rhombohedral B.", "Our list of phases has no other structure of this formula, so none was compared."], "structure": {"cell": {"a": 5.322, "c": 7.963}, "sites": [["Y", "3c", 0.5, 0, 0], ["Pt", "6i", 0.1525, 0.305, 0], ["B", "3d", 0.5, 0, 0.5]], "relaxed_in": "r²SCAN", "before_relaxation": {"source": "a calculated one from the Materials Project", "space_group": "P6_222", "cell": {"a": 5.329, "c": 7.957}, "sites": [["Y", "3c", 0.5, 0, 0], ["Pt", "6i", 0.1524, 0.3048, 0], ["B", "3d", 0.5, 0, 0.5]]}}, "values": {"formation_energy_eV_per_atom": -1.099, "energy_above_hull_meV_per_atom": 0, "cohesive_energy_eV_per_atom": 6.52, "band_gap_eV": 0.0, "states_at_fermi_level_per_eV_per_atom": 0.2, "unenhanced_sommerfeld_coefficient_mJ_per_K2_per_mol_of_atoms": 0.47, "density_g_per_cm3": 12.49, "volume_Å3_per_atom": 16.28, "magnetic_order": "none", "formation_energy_with_spin_orbit_eV_per_atom": -1.075, "band_gap_with_spin_orbit_eV": 0.0, "states_at_fermi_level_with_spin_orbit_per_eV_per_atom": 0.17, "dimensions_of_bonding": 3, "is_polar": false, "nearest_neighbours_Å": {"Pt–B": 2.08, "Y–B": 2.97}, "neighbours": {"Y": "4 B at 2.97 Å and 10 Pt (4 at 3.01, 4 at 3.10 and 2 at 3.20 Å)", "Pt": "2 B at 2.08 Å (129° apart), 5 Pt (1 at 2.81, 2 at 3.00 and 2 at 3.21 Å) and 5 Y (2 at 3.01, 2 at 3.10 and 1 at 3.20 Å)", "B": "4 Pt at 2.08 Å and 4 Y at 2.97 Å [BPt₄Y₄ triangular dodecahedron]"}, "shortest_distances_of_other_pairs_Å": {"Y–Y": 3.76}, "lowest_mixture_of_other_formulas": [{"formula": "YPt3B", "space_group": "P4mm", "share_of_atoms": 0.694, "formation_energy_eV_per_atom": -1.007, "structure_is_by_analogy": true}, {"formula": "YPt", "space_group": "Pnma", "share_of_atoms": 0.167, "formation_energy_eV_per_atom": -1.351, "structure_is_from": "the Materials Project"}, {"formula": "YB4", "space_group": "P4/mbm", "share_of_atoms": 0.139, "formation_energy_eV_per_atom": -0.66, "structure_is_from": "the Materials Project"}], "energy_above_that_mixture_meV_per_atom": -83}, "notes_on_the_results": {"notes": ["The relaxed crystal is itself among the listed phases, one from the Materials Project, and the Materials Project or the COD lists a sample in its space group.", "No lower state came from starting with parallel spins.", "It has no gap, as the valence and conduction bands overlap, by at least 0.32 eV.", "With spin–orbit coupling it has no gap, as the valence and conduction bands overlap by at least 0.31 eV. Without it there is none, as they overlap by at least 0.32 eV. The two overlaps come from different k-points, so a change in them needn't all be the coupling's."]}, "run_times": {"relaxation_and_ground_state": ["Our DFT code, r²SCAN single point, 5 runs (12 atoms): from 9 s (245 k-points, light settings) to 20 s (700 k-points) on 4 vCPUs (AMD EPYC), summing to 75 s.", "Our DFT code, r²SCAN relaxation (12 atoms, 245 k-points, 5 steps): 11 s on 16 vCPUs (AMD EPYC).", "Our DFT code, r²SCAN single point with band energies, 2 runs (12 atoms, 320 k-points): 23 s (bands at 122 k-points) and 35 s (bands at 306 k-points) on 16 vCPUs (AMD EPYC).", "Our DFT code, r²SCAN single point with band energies, 2 runs (12 atoms, 320 k-points): 15 s (bands at 6 k-points) and 17 s (bands at 38 k-points) on 4 vCPUs (AMD EPYC).", "Our DFT code, r²SCAN single point with density of states (12 atoms, 144 k-points, 1,152-point k-mesh for the density of states): 26 s on 4 vCPUs (AMD EPYC).", "Our DFT code, r²SCAN+SOC single point with density of states (12 atoms, 144 k-points, 1,152-point k-mesh for the density of states): 37 s on 16 vCPUs (AMD EPYC).", "Our DFT code, r²SCAN+SOC single point with band energies (12 atoms, 144 k-points, bands at 12 k-points): 18 s on 16 vCPUs (AMD EPYC).", "Together these used 42 vCPU-minutes."]}}